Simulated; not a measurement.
{"formula": "Pr2MoC2", "space_group": "P4_2/mnm", "property": "plasma frequency and Fermi velocity", "method": {"name": "r²SCAN", "program": "Our DFT code and BoltzTraP2 26.3.1", "known_error": "In our tests on 28 metals, its plasma frequencies missed the measured ones by 13% in the median and were mostly too high, most of all in the magnets Fe and FeSn, at 1.7 and 2.6 times the measured."}, "notes": ["BoltzTraP2 interpolated the bands from 942 irreducible k-points. The sums over the Fermi surface are at 300 K, without spin–orbit coupling. The plasma frequency is Drude's, unscreened. All electrons are taken to have one mean free path λ, which isn't calculated. Correlations that make electrons heavier are left out.", "The remaining notes are on the crystal's structure and ground state.", "Pr is calculated as trivalent, with its 4f electrons held in the core, so their moment and levels are left out. Its PAW file is pslibrary's, regenerated with an added f projector that was set by agreement with VASP."], "values": {"plasma_frequency_eV": 2.1, "rms_fermi_velocity_1e5_m_per_s": 2.48, "resistivity_times_mean_free_path_1e-16_ohm_m2": 30.9, "lowest_plasma_frequency_eV": 1.15, "highest_plasma_frequency_eV": 2.44, "resistivity_times_mean_free_path_along_best_axis_1e-16_ohm_m2": 23.6, "resistivity_times_mean_free_path_along_worst_axis_1e-16_ohm_m2": 79.6}, "structure": {"cell": {"a": 5.852, "c": 10.508}, "sites": [["Pr", "8j", 0.1968, 0.1968, 0.3446], ["Mo", "4f", 0.1752, 0.1752, 0], ["C", "4c", 0, 0.5, 0], ["C", "4e", 0, 0, 0.1406]], "relaxed_in": "r²SCAN", "starting_structure": "a measured one from the Crystallography Open Database"}, "ground_state": {"method": "r²SCAN", "program": "our DFT code", "energy_above_hull_meV_per_atom": 0, "magnetic_order_without_4f_moments": "none"}, "notes_on_the_results": {"notes": ["The plasma frequency is 2.44 eV in the ab plane and 1.15 along c, with a root mean square of 2.10. On their own k-mesh, these sums have 0.49 states per eV and atom at the Fermi level.", "The resistivity times λ is 23.6 × 10⁻¹⁶ Ω m² in the ab plane and 79.6 along c, with a harmonic mean of 30.9."]}, "run_times": {"this_property": ["Our DFT code, r²SCAN single point with band energies, 9 runs (20 atoms, 128 k-points): from 12 s (bands at 30 k-points) to 79 s (bands at 942 k-points) on 16 vCPUs (AMD EPYC), summing to 5.1 min.", "BoltzTraP2, band interpolation and Boltzmann transport, 5 runs (20 atoms): from 3 s (7 bands, 147 irreducible k-points) to 8 s (8 bands, 942 irreducible k-points) on 4 vCPUs (AMD EPYC), summing to 24 s.", "Together these used 83 vCPU-minutes."]}}